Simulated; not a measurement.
{"formula": "Ta5B6", "space_group": "Cmmm", "property": "dilute substitutional solute", "of": {"solute": "Mg", "on_the_site_of": "Ta"}, "method": {"name": "r²SCAN supercell, relaxed in a fixed cell and corrected for its strain", "program": "dft", "known_error": "In pure non-magnetic metals, plain r²SCAN missed 22 measured heats of solution by 0.13 eV on average and up to 0.5, 32 changes of volume by 0.6 Å³ and up to 3.8, with transition metals' the worst, and 18 bindings with a vacancy by 0.07 eV and up to 0.2, and all three heats at saturation were 0.3 to 0.7 eV too high; no compound was checked."}, "notes": ["One atom of Mg took the place of one of Ta in a supercell of 99 atoms that repeats every 9.4 Å, and the atoms were relaxed in the fixed cell. Each of three unlike sites was calculated.", "An element's sites are numbered in the order in which the structure lists them.", "The values leave out spin–orbit coupling."], "values": {"replaces": "Ta", "site": ["Ta", "2a", 0, 0, 0], "heat_of_solution_from_its_element_eV": 0.07, "chemical_potential_of_the_replaced_atom_for_that_heat_from_its_element_eV": -1.31, "heat_of_solution_at_saturation_eV": 0.58, "change_of_volume_Å3_per_solute_atom": -0.1}, "structure": {"cell": {"a": 3.142, "b": 22.657, "c": 3.288}, "sites": [["Ta", "2a", 0, 0, 0], ["Ta", "4i", 0, 0.3857, 0], ["Ta", "4j", 0, 0.1943, 0.5], ["B", "4i", 0, 0.2733, 0], ["B", "4j", 0, 0.0825, 0.5], ["B", "4j", 0, 0.4604, 0.5]], "relaxed_in": "r²SCAN", "starting_structure": "a measured one from the Crystallography Open Database"}, "ground_state": {"method": "r²SCAN", "program": "dft", "energy_above_hull_meV_per_atom": 0, "magnetic_order": "none"}, "notes_on_the_results": {"notes": ["Its heat of solution on Ta1 is 0.07 eV, counted from hcp Mg (space group P6_3/mmc). That is for the growth of the host that favours the solute most, with a chemical potential, counted from the element at 0 K, of −1.31 eV for Ta, in equilibrium with solid Ta₃B₄ from the Materials Project. The heat would be 0.68 eV on Ta2 and 0.79 eV on Ta3. At saturation the heat on Ta1 is 0.58 eV, with chemical potentials, counted from the elements at 0 K, of −0.47 eV for Mg and −1.28 eV for Ta, in equilibrium with solid TaB from the Materials Project and solid MgTa₂B₆ from our own calculations. That heat depends on how stable solid MgTa₂B₆ really is, for which only a predicted structure was used. The higher the heat at saturation, the less dissolves there. The other elements' sites weren't calculated, and may be cheaper.", "With the Mg on Ta1, relaxing moves the nearest atoms: 12 B by 0.01 Å inwards. The Mg stays on the site, and as nearest neighbours has 12 B at 2.44 to 2.47 Å. By the cell's stress and the host's bulk modulus, each atom of Mg would hardly change the crystal's volume, by −0.1 Å³. This state has no moments, and no run started with one on the solute.", "On Ta2 the Mg would change the volume by −0.3 Å³, and has 7 B at 2.39 to 2.54 Å. On Ta3 it would change the volume by −0.2 Å³, and has 7 B at 2.41 to 2.55 Å.", "No site between the atoms was calculated. Each cell was relaxed again after the Mg had been pushed 0.3 Å off its place, so that no symmetry could hold it. That gained no more than 0.02 eV. A lower form may still have been missed. Zero-point motion and the entropy of vibrations are left out."]}, "run_times": {"this_property": ["Choice of a supercell: 3 s on 16 vCPUs (AMD EPYC).", "r²SCAN single point, 9 runs: from 28 s (11 atoms, 1,296 k-points) to 3.0 min (99 atoms, 144 k-points) on 16 vCPUs (AMD EPYC), summing to 13 min.", "r²SCAN relaxation in a fixed cell, 9 runs (99 atoms, 3×3×3 k-mesh): from 32 s (4 steps) to 2.2 min (5 steps) on 16 vCPUs (AMD EPYC), summing to 11 min.", "Together these used 6.4 vCPU-hours.", "Its runs, timed or not, include those on the perfect crystal, but not any shared ones behind its elements' energies and its competing phases."]}}